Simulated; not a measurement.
{"formula": "Y5PtIn2", "space_group": "Pbam", "property": "plasma frequency and Fermi velocity", "method": {"name": "r²SCAN", "program": "The DFT code and BoltzTraP2 26.3.1", "known_error": "In our tests on 28 metals, its plasma frequencies missed the measured ones by 13% in the median and were mostly too high, most of all in the magnets Fe and FeSn, at 1.7 and 2.6 times the measured."}, "notes": ["BoltzTraP2 interpolated the bands from 588 irreducible k-points. The sums over the Fermi surface are at 300 K, without spin–orbit coupling. The plasma frequency is Drude's, unscreened. All electrons are taken to have one mean free path λ, which isn't calculated. Correlations that make electrons heavier are left out."], "values": {"plasma_frequency_eV": 1.97, "rms_fermi_velocity_1e5_m_per_s": 2.36, "resistivity_times_mean_free_path_1e-16_ohm_m2": 31.8, "lowest_plasma_frequency_eV": 1.44, "highest_plasma_frequency_eV": 2.33, "resistivity_times_mean_free_path_along_best_axis_1e-16_ohm_m2": 24.2, "resistivity_times_mean_free_path_along_worst_axis_1e-16_ohm_m2": 54.4}, "structure": {"cell": {"a": 7.376, "b": 12.563, "c": 4.762}, "sites": [["Y", "2a", 0, 0, 0], ["Y", "4g", 0.1353, 0.2899, 0], ["Y", "4h", 0.1812, 0.5784, 0.5], ["Pt", "2c", 0, 0.5, 0], ["In", "4h", 0.0877, 0.8349, 0.5]], "relaxed_in": "r²SCAN", "starting_structure": "a calculated one from the Alexandria database"}, "ground_state": {"method": "r²SCAN", "program": "dft", "energy_above_hull_meV_per_atom": 38, "magnetic_order": "none"}, "notes_on_the_results": {"notes": ["The plasma frequency is 2.33 eV along a, 2.04 along c and 1.44 along b, with a root mean square of 1.97. On their own k-mesh, these sums have 0.74 states per eV and atom at the Fermi level.", "The resistivity times λ is 24.2 × 10⁻¹⁶ Ω m² along a, 28.9 along c and 54.4 along b, with a harmonic mean of 31.8."]}, "run_times": {"this_property": ["r²SCAN single point with band energies, 7 runs (16 atoms, 96 k-points): from 23 s (bands at 42 k-points) to 51 s (bands at 320 k-points) on 16 vCPUs, summing to 4.4 min.", "BoltzTraP2, band interpolation and Boltzmann transport, 4 runs (16 atoms, 11 bands): from 2 s (42 irreducible k-points) to 4 s (588 irreducible k-points) on 4 vCPUs (AMD EPYC), summing to 11 s.", "Together these used 71 vCPU-minutes."]}}